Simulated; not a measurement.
{"material": "amorphous Hf₇₈Zr₁₇Al₅ oxynitride with 37% N", "family": "amorphous high-κ oxides", "design": {"base": "Hf", "second": "Al", "second_percent": 5, "third": "Zr", "third_percent": 17, "fourth": null, "fourth_percent": 0, "nitrogen": 37}, "nominal_atomic_percent": {"Al": 1.88, "Hf": 29.25, "N": 23.12, "O": 39.38, "Zr": 6.38}, "method": "One cell of this glass, which learned potentials quenched from the melt and DFT then relaxed. One cell's values scatter about the glass's. Springs kept the hot anions from pairing. So fast a quench leaves more disorder than a real glass has, and the composition may really crystallise or unmix. VASP then calculated the cells in r²SCAN+rVV10 at one k-point, without spin. A cell counts as relaxed if no force is over 0.15 eV/Å. A learned potential proposes how the ions follow a strain or a field, and directions in which it slides are pinned. That can leave one cell's modulus a fifth too high. The moduli are Voigt's averages, an upper bound. Neighbours are counted within 1.32 times the cation's usual distance to its three nearest anions, and their means are over the cations. The mean bond length averages each kind of bond's median. The formation energy is from the elements' crystals and molecules, whose runs had their own cutoff and k-meshes, with no correction. The electrons' responses are plain r²SCAN's. The spectrum is of independent electrons on a finer mesh, with the empty bands raised by HSE06's shift. Tauc's line is fitted where α is 30,000 to 200,000 per cm, and no gap is given where it ends well below the cells' lowest transitions. The index is at 633 nm, from ε∞ in a finite field, with that spectrum's dispersion.", "check_against_measurements": {"summary": "Against measurements on dense films and bulk glasses of oxides and oxynitrides, this method's mean error, and its root-mean-square error in a change, were: density 1% low and 5% (45 cases); Young's modulus 18% low and 21% (29 cases); index 1% high and 3% (34 cases); dielectric constant κ 3% low and 37% (76 cases); Tauc gap 13% low and 23% (31 cases, and 1 with no value). Over amorphous materials of all sorts, they were 1% high and 2% for 50 bond lengths, and 1% high and 13% for 53 coordination numbers. No formation energy or thermal conductivity was compared.", "properties": {"density": {"bar": "met", "least_change_taken_as_resolved": "12%"}, "Young's modulus": {"bar": "missed, with an error in a change of 21% (23% among films), against a bar of 11% and 64% for predicting no change", "least_change_taken_as_resolved": "26%"}, "refractive index": {"bar": "missed, with an error in a change of 4.1% among films, against a bar of 3.5% and 19% for predicting no change", "least_change_taken_as_resolved": "7%"}, "dielectric constant κ": {"bar": "missed, with an error in a change of 37% (45% among films), against a bar of 15% and 90% for predicting no change", "least_change_taken_as_resolved": "57%"}, "Tauc gap": {"bar": "missed, with an error in a change of 23%, against a bar of 9% and 39% for predicting no change", "least_change_taken_as_resolved": "26%"}, "mean bond length": {"bar": "missed, with an error in a change of 2.7% among films, against a bar of 2% and 22% for predicting no change", "least_change_taken_as_resolved": "4%"}, "mean coordination number": {"bar": "missed, with an error in a change of 13% (15% among films), against a bar of 10% and 69% for predicting no change", "least_change_taken_as_resolved": "17%"}}}, "atoms_in_the_cell": {"Al": 2, "Hf": 28, "N": 22, "O": 38, "Zr": 6}, "density_g_per_cm3": 9.007, "youngs_modulus_gpa": 175.552, "mean_coordination": 6.0, "mean_bond_length_angstrom": 2.131, "formation_energy_ev_per_atom": -2.918, "bulk_modulus_gpa": 153.289, "shear_modulus_gpa": 67.049, "failures": [], "structure_from_the_learned_potential": {"cubic_cell_side_angstrom": 10.662, "positions_angstrom": {"Al": [[0.892, 4.499, 2.124], [3.368, 6.123, 8.161]], "Hf": [[6.45, 1.403, 8.549], [7.002, 3.537, 6.257], [1.15, 5.988, 10.128], [6.13, 3.697, 3.351], [3.843, 10.254, 8.276], [9.508, 0.528, 7.421], [8.996, 4.719, 4.104], [1.544, 2.763, 4.642], [9.19, 3.313, 9.032], [7.924, 9.122, 2.513], [6.663, 9.304, 6.818], [1.133, 4.045, 7.51], [6.285, 6.948, 4.339], [3.472, 7.909, 5.534], [5.91, 0.457, 1.022], [1.633, 10.21, 4.97], [0.454, 8.21, 2.674], [9.052, 6.473, 8.213], [2.66, 9.568, 0.938], [3.476, 2.951, 1.278], [8.678, 0.975, 4.165], [0.549, 1.398, 2.01], [1.038, 8.826, 8.162], [4.095, 2.286, 6.63], [8.507, 6.222, 1.164], [0.997, 6.244, 5.163], [9.429, 8.405, 5.546], [3.385, 6.229, 2.151]], "N": [[2.699, 9.343, 6.849], [7.785, 4.709, 2.399], [2.634, 6.273, 6.445], [1.841, 2.881, 2.679], [5.328, 0.444, 6.913], [2.017, 7.654, 1.333], [2.886, 1.258, 5.061], [7.335, 9.729, 0.581], [5.056, 6.209, 8.908], [1.496, 8.15, 4.502], [10.475, 4.968, 8.829], [2.235, 9.884, 9.61], [0.124, 2.279, 7.929], [9.751, 6.703, 4.115], [0.104, 9.88, 6.414], [6.948, 5.163, 4.95], [8.214, 2.824, 4.695], [5.442, 2.618, 4.998], [10.329, 10.352, 9.147], [1.282, 10.168, 2.416], [8.276, 8.179, 7.431], [5.57, 3.207, 7.833]], "O": [[7.081, 7.334, 2.396], [10.096, 3.599, 2.705], [4.853, 6.58, 0.923], [0.178, 4.276, 5.551], [7.879, 4.78, 7.894], [5.107, 0.781, 9.892], [0.16, 1.269, 4.341], [9.143, 1.112, 2.157], [1.698, 5.48, 3.384], [8.175, 4.611, 10.507], [9.419, 8.217, 1.332], [2.14, 1.455, 0.541], [7.612, 2.226, 10.081], [4.659, 9.405, 0.926], [6.648, 2.293, 1.941], [2.448, 4.721, 8.876], [10.506, 7.019, 6.793], [3.833, 9.583, 4.281], [7.455, 8.513, 4.769], [2.208, 7.247, 8.97], [2.25, 4.791, 0.885], [10.304, 2.436, 0.094], [8.172, 2.229, 7.503], [7.745, 10.46, 8.45], [4.302, 1.245, 2.231], [4.378, 4.297, 2.602], [7.683, 7.131, 10.058], [5.402, 8.955, 8.582], [8.191, 10.624, 5.869], [10.487, 5.675, 1.132], [6.754, 0.038, 3.284], [4.817, 3.546, 10.627], [4.342, 6.878, 3.811], [5.446, 7.808, 6.056], [2.631, 3.601, 6.183], [9.577, 9.524, 3.703], [10.308, 7.591, 9.487], [2.885, 1.486, 8.18]], "Zr": [[4.714, 0.659, 4.158], [1.218, 1.157, 9.418], [5.658, 7.789, 10.255], [8.748, 9.135, 9.831], [6.012, 4.55, 9.407], [8.454, 2.974, 1.301]]}}, "structure_relaxed_by_dft": {"cubic_cell_side_angstrom": 10.63, "positions_angstrom": {"Al": [[0.895, 4.47, 2.115], [3.363, 6.122, 8.137]], "Hf": [[6.431, 1.403, 8.55], [6.988, 3.524, 6.248], [1.156, 5.995, 10.114], [6.089, 3.699, 3.348], [3.833, 10.218, 8.253], [9.487, 0.542, 7.398], [8.983, 4.705, 4.101], [1.513, 2.776, 4.617], [9.159, 3.303, 9.012], [7.903, 9.083, 2.512], [6.642, 9.29, 6.796], [1.126, 4.056, 7.488], [6.27, 6.937, 4.335], [3.465, 7.896, 5.515], [5.903, 0.462, 1.033], [1.616, 10.185, 4.91], [0.452, 8.144, 2.639], [9.021, 6.453, 8.201], [2.657, 9.572, 0.937], [3.461, 2.921, 1.251], [8.648, 0.956, 4.143], [0.527, 1.403, 1.996], [1.024, 8.781, 8.116], [4.074, 2.315, 6.627], [8.475, 6.193, 1.17], [0.995, 6.234, 5.15], [9.4, 8.402, 5.534], [3.393, 6.182, 2.133]], "N": [[2.687, 9.315, 6.828], [7.779, 4.675, 2.379], [2.611, 6.255, 6.429], [1.855, 2.86, 2.663], [5.32, 0.451, 6.898], [2.029, 7.628, 1.301], [2.864, 1.27, 5.042], [7.286, 9.665, 0.565], [5.043, 6.226, 8.862], [1.483, 8.116, 4.474], [10.442, 4.958, 8.826], [2.225, 9.86, 9.576], [0.118, 2.283, 7.898], [9.708, 6.687, 4.07], [0.107, 9.852, 6.387], [6.946, 5.14, 4.914], [8.219, 2.802, 4.711], [5.423, 2.619, 4.983], [10.309, 10.315, 9.098], [1.252, 10.123, 2.408], [8.269, 8.182, 7.427], [5.552, 3.204, 7.821]], "O": [[7.043, 7.302, 2.393], [10.085, 3.543, 2.705], [4.875, 6.497, 0.905], [0.15, 4.277, 5.539], [7.866, 4.762, 7.858], [5.072, 0.78, 9.879], [0.158, 1.26, 4.318], [9.093, 1.081, 2.135], [1.693, 5.454, 3.375], [8.163, 4.588, 10.476], [9.381, 8.194, 1.316], [2.129, 1.415, 0.553], [7.6, 2.184, 10.083], [4.657, 9.35, 0.928], [6.606, 2.287, 1.957], [2.443, 4.718, 8.849], [10.466, 7.003, 6.772], [3.77, 9.559, 4.249], [7.431, 8.501, 4.759], [2.216, 7.242, 8.952], [2.236, 4.754, 0.872], [10.292, 2.429, 0.097], [8.139, 2.221, 7.497], [7.719, 10.437, 8.421], [4.269, 1.201, 2.211], [4.344, 4.266, 2.586], [7.666, 7.095, 10.014], [5.393, 8.934, 8.576], [8.175, 10.577, 5.849], [10.461, 5.672, 1.167], [6.723, 0.025, 3.247], [4.816, 3.545, 10.593], [4.338, 6.861, 3.784], [5.428, 7.787, 6.039], [2.618, 3.61, 6.152], [9.556, 9.495, 3.692], [10.29, 7.565, 9.467], [2.88, 1.496, 8.16]], "Zr": [[4.682, 0.669, 4.156], [1.228, 1.163, 9.383], [5.655, 7.812, 10.275], [8.732, 9.108, 9.794], [5.99, 4.583, 9.376], [8.413, 2.952, 1.307]]}}, "run_times": ["melt and quench on the learned potential PET-MAD-S 1.6 (with VASP's single points, to correct its pressure), 6 runs (96 to 101 atoms): 5,784 to 6,313 s each on 4 vCPUs (AMD EPYC).", "r²SCAN+rVV10 relaxation in VASP, 6 runs (96 to 101 atoms): 322 to 979 s each on 16 vCPUs (AMD EPYC, Intel Xeon).", "r²SCAN response to a field in VASP, 4 runs (96 to 101 atoms): 1,564 to 2,293 s each on 16 vCPUs (AMD EPYC).", "r²SCAN+rVV10 force constants in VASP, 4 runs (96 to 101 atoms): 599 to 1,099 s each on 16 vCPUs (AMD EPYC).", "r²SCAN+rVV10 elastic constants in VASP, 6 runs (96 to 101 atoms): 812 to 1,261 s each on 16 vCPUs (AMD EPYC, Intel Xeon).", "HSE06 levels in VASP, 4 runs (96 to 101 atoms): 197 to 337 s each on 16 vCPUs (AMD EPYC, Intel Xeon).", "r²SCAN optical spectrum in VASP, 4 runs (96 to 101 atoms): 424 to 893 s each on 16 vCPUs (AMD EPYC, Intel Xeon)."]}